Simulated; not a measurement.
{"series": "recombinative desorption, as the crystal changes (reaction: C₂H₅* + H* → C₂H₆(g); face: (0001); cover of the other sites: H; site: two neighbouring top atoms)", "what_changes": "the crystal", "about": "These values are gathered from the members' own records, and the series may have further members that aren't given here. A pair of members is compared in the methods that have both. The methods disagree on it if two put it in opposite orders, each by more than any stated margin, and it's otherwise too close to tell if one is within that margin. Signs are counted likewise. A percentage is null where the mean size is within the margin. Agreement between methods doesn't show that they're right.", "quantities": [{"quantity": "the barrier from the lowest earlier minimum on the surface to the saddle, in eV", "methods_and_checks": ["Plane-wave PAW DFT on slabs in the DFT code, with no zero-point terms. A learned potential proposed the structures, r²SCAN+rVV10 converged them, and any other method is a single point on those. This sort of step missed our check against measurements. Against 6 measured barriers to the desorption of H₂ from Si, Ge and diamond, and of HCl and HBr from Ge, with zero-point terms added and the lowest of our mechanisms for each, r²SCAN+rVV10 was off by 0.33 eV on average (15% of their mean size), and too high in 4. On the same structures the error was 0.34 eV (15%) in HSE06-D3(BJ), 0.43 eV (19%) in rev-vdW-DF2, 0.49 eV (21%) in RPBE. Of 8 differences over 0.3 eV between those cases, r²SCAN+rVV10 had the right sign in 8, and was off by 0.63 eV (39%) on average. Most of the references rest on desorption peaks with an assumed prefactor, and are uncertain by about 15%. The largest misses, on diamond, are each for one mechanism. RPBE has no dispersion term, so can put a state that dispersion binds, as it does a large adsorbed molecule, far too high. The methods' agreement is therefore also counted without it."], "members": [{"member": "AlN, at two neighbouring top atoms (Al–C₂H₅ and Al–H), with one top atom in four uncovered", "note": "Only a part of the step has a saddle."}, {"member": "GaN, at two neighbouring top atoms (Ga–C₂H₅ and Ga–H), with one top atom in four uncovered", "r²SCAN+rVV10": 2.48, "HSE06-D3(BJ)": 2.57, "rev-vdW-DF2": 2.24, "RPBE": 2.21}, {"member": "InN, at two neighbouring top atoms (In–C₂H₅ and In–H), with one top atom in four uncovered", "note": "Its own record lists a doubt. One of its states has partly filled levels, and so no true spin state.", "r²SCAN+rVV10": 1.74, "HSE06-D3(BJ)": 1.87, "rev-vdW-DF2": 1.58, "RPBE": 1.63}], "agreement": {"margin": 0.03, "all methods but RPBE": {"on_each_member's_sign": {"agree": 2, "disagree": 0}, "on_each_pair's_order": {"agree": 1, "disagree": 0}}, "all methods": {"on_each_member's_sign": {"agree": 2, "disagree": 0}, "on_each_pair's_order": {"agree": 1, "disagree": 0}}, "HSE06-D3(BJ) against r²SCAN+rVV10": {"on_each_member's_sign": {"agree": 2, "disagree": 0}, "on_each_pair's_order": {"agree": 1, "disagree": 0}, "mean_difference": 0.11, "mean_absolute_difference_as_percent_of_the_mean_size": 5.2, "mean_absolute_difference_in_changes_between_members_as_percent_of_their_mean_size": 5.4}, "rev-vdW-DF2 against r²SCAN+rVV10": {"on_each_member's_sign": {"agree": 2, "disagree": 0}, "on_each_pair's_order": {"agree": 1, "disagree": 0}, "mean_difference": -0.2, "mean_absolute_difference_as_percent_of_the_mean_size": 9.5, "mean_absolute_difference_in_changes_between_members_as_percent_of_their_mean_size": 10.8}, "RPBE against r²SCAN+rVV10": {"on_each_member's_sign": {"agree": 2, "disagree": 0}, "on_each_pair's_order": {"agree": 1, "disagree": 0}, "mean_difference": -0.19, "mean_absolute_difference_as_percent_of_the_mean_size": 9.0, "mean_absolute_difference_in_changes_between_members_as_percent_of_their_mean_size": 21.6}}}, {"quantity": "the largest rise on the whole way from the reactants to the products, any desorption included, in eV", "methods_and_checks": ["Plane-wave PAW DFT on slabs in the DFT code, with no zero-point terms. A learned potential proposed the structures, r²SCAN+rVV10 converged them, and any other method is a single point on those. This sort of step missed our check against measurements. Against 6 measured barriers to the desorption of H₂ from Si, Ge and diamond, and of HCl and HBr from Ge, with zero-point terms added and the lowest of our mechanisms for each, r²SCAN+rVV10 was off by 0.33 eV on average (15% of their mean size), and too high in 4. On the same structures the error was 0.34 eV (15%) in HSE06-D3(BJ), 0.43 eV (19%) in rev-vdW-DF2, 0.49 eV (21%) in RPBE. Of 8 differences over 0.3 eV between those cases, r²SCAN+rVV10 had the right sign in 8, and was off by 0.63 eV (39%) on average. Most of the references rest on desorption peaks with an assumed prefactor, and are uncertain by about 15%. The largest misses, on diamond, are each for one mechanism. RPBE has no dispersion term, so can put a state that dispersion binds, as it does a large adsorbed molecule, far too high. The methods' agreement is therefore also counted without it."], "members": [{"member": "AlN, at two neighbouring top atoms (Al–C₂H₅ and Al–H), with one top atom in four uncovered", "r²SCAN+rVV10": 2.77, "HSE06-D3(BJ)": 2.96, "rev-vdW-DF2": 2.52, "RPBE": 2.32, "ωB97M-V": 3.16}, {"member": "GaN, at two neighbouring top atoms (Ga–C₂H₅ and Ga–H), with one top atom in four uncovered", "r²SCAN+rVV10": 2.48, "HSE06-D3(BJ)": 2.57, "rev-vdW-DF2": 2.24, "RPBE": 2.21}, {"member": "InN, at two neighbouring top atoms (In–C₂H₅ and In–H), with one top atom in four uncovered", "note": "Its own record lists a doubt. One of its states has partly filled levels, and so no true spin state.", "r²SCAN+rVV10": 1.74, "HSE06-D3(BJ)": 1.87, "rev-vdW-DF2": 1.58, "RPBE": 1.63}], "agreement": {"margin": 0.03, "all methods but RPBE": {"on_each_member's_sign": {"agree": 3, "disagree": 0}, "on_each_pair's_order": {"agree": 3, "disagree": 0}}, "all methods": {"on_each_member's_sign": {"agree": 3, "disagree": 0}, "on_each_pair's_order": {"agree": 3, "disagree": 0}}, "HSE06-D3(BJ) against r²SCAN+rVV10": {"on_each_member's_sign": {"agree": 3, "disagree": 0}, "on_each_pair's_order": {"agree": 3, "disagree": 0}, "mean_difference": 0.137, "mean_absolute_difference_as_percent_of_the_mean_size": 5.9, "mean_absolute_difference_in_changes_between_members_as_percent_of_their_mean_size": 9.7}, "rev-vdW-DF2 against r²SCAN+rVV10": {"on_each_member's_sign": {"agree": 3, "disagree": 0}, "on_each_pair's_order": {"agree": 3, "disagree": 0}, "mean_difference": -0.217, "mean_absolute_difference_as_percent_of_the_mean_size": 9.3, "mean_absolute_difference_in_changes_between_members_as_percent_of_their_mean_size": 8.7}, "RPBE against r²SCAN+rVV10": {"on_each_member's_sign": {"agree": 3, "disagree": 0}, "on_each_pair's_order": {"agree": 3, "disagree": 0}, "mean_difference": -0.277, "mean_absolute_difference_as_percent_of_the_mean_size": 11.9, "mean_absolute_difference_in_changes_between_members_as_percent_of_their_mean_size": 33.0}}}, {"quantity": "the reaction energy, in eV", "methods_and_checks": ["Plane-wave PAW DFT on slabs in the DFT code, with no zero-point terms. A learned potential proposed the structures, r²SCAN+rVV10 converged them, and any other method is a single point on those. This sort of step missed our check against measurements. Against 6 measured barriers to the desorption of H₂ from Si, Ge and diamond, and of HCl and HBr from Ge, with zero-point terms added and the lowest of our mechanisms for each, r²SCAN+rVV10 was off by 0.33 eV on average (15% of their mean size), and too high in 4. On the same structures the error was 0.34 eV (15%) in HSE06-D3(BJ), 0.43 eV (19%) in rev-vdW-DF2, 0.49 eV (21%) in RPBE. Of 8 differences over 0.3 eV between those cases, r²SCAN+rVV10 had the right sign in 8, and was off by 0.63 eV (39%) on average. Most of the references rest on desorption peaks with an assumed prefactor, and are uncertain by about 15%. The largest misses, on diamond, are each for one mechanism. RPBE has no dispersion term, so can put a state that dispersion binds, as it does a large adsorbed molecule, far too high. The methods' agreement is therefore also counted without it."], "members": [{"member": "AlN, at two neighbouring top atoms (Al–C₂H₅ and Al–H), with one top atom in four uncovered", "r²SCAN+rVV10": 2.77, "HSE06-D3(BJ)": 2.96, "rev-vdW-DF2": 2.49, "RPBE": 1.64, "ωB97M-V": 3.16}, {"member": "GaN, at two neighbouring top atoms (Ga–C₂H₅ and Ga–H), with one top atom in four uncovered", "r²SCAN+rVV10": 2.2, "HSE06-D3(BJ)": 2.37, "rev-vdW-DF2": 1.99, "RPBE": 1.18}, {"member": "InN, at two neighbouring top atoms (In–C₂H₅ and In–H), with one top atom in four uncovered", "note": "Its own record lists a doubt. One of its states has partly filled levels, and so no true spin state.", "r²SCAN+rVV10": 0.54, "HSE06-D3(BJ)": 0.72, "rev-vdW-DF2": 0.25, "RPBE": -0.31}], "agreement": {"margin": 0.03, "all methods but RPBE": {"on_each_member's_sign": {"agree": 3, "disagree": 0}, "on_each_pair's_order": {"agree": 3, "disagree": 0}}, "all methods": {"on_each_member's_sign": {"agree": 2, "disagree": 1}, "on_each_pair's_order": {"agree": 3, "disagree": 0}}, "HSE06-D3(BJ) against r²SCAN+rVV10": {"on_each_member's_sign": {"agree": 3, "disagree": 0}, "on_each_pair's_order": {"agree": 3, "disagree": 0}, "mean_difference": 0.18, "mean_absolute_difference_as_percent_of_the_mean_size": 9.8, "mean_absolute_difference_in_changes_between_members_as_percent_of_their_mean_size": 0.9}, "rev-vdW-DF2 against r²SCAN+rVV10": {"on_each_member's_sign": {"agree": 3, "disagree": 0}, "on_each_pair's_order": {"agree": 3, "disagree": 0}, "mean_difference": -0.26, "mean_absolute_difference_as_percent_of_the_mean_size": 14.2, "mean_absolute_difference_in_changes_between_members_as_percent_of_their_mean_size": 3.6}, "RPBE against r²SCAN+rVV10": {"on_each_member's_sign": {"agree": 2, "disagree": 1}, "on_each_pair's_order": {"agree": 3, "disagree": 0}, "mean_difference": -1.0, "mean_absolute_difference_as_percent_of_the_mean_size": 54.4, "mean_absolute_difference_in_changes_between_members_as_percent_of_their_mean_size": 12.6}}}]}